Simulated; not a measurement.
{"formula": "NaCuZrTe2S", "space_group": "C2/m", "property": "optical response and colour of a metal", "method": {"name": "r²SCAN", "program": "dft", "known_error": "In our tests on 21 metals, its reflectance near 633 nm missed the measured one by 4 percentage points in the median, but by 19 to 28 in copper, TiN and AuAl₂, and in an earlier test by 38 in VN."}, "notes": ["The spectrum is that of independent particles, without local fields or spin–orbit coupling. The free electrons' damping isn't calculated, but taken as 0.1 eV. The transitions between bands are smeared by 0.1 eV, and their lifetimes, which would smooth peaks and dips, are left out.", "A reflectance is a flat surface's at normal incidence, and the colour is that of its mirror reflection in daylight. They and ε are means over polarisations. The film is free-standing and has that mean ε, and the sunlight is AM1.5G. The sphere is far smaller than the wavelength, and a value for a range is a mean over photon energy.", "The remaining notes are on the crystal's structure and ground state.", "r²SCAN puts Cu's and Ag's filled d levels too high, so such a compound's gap is typically 0.6 to 1.1 eV too narrow, and can close."], "values": {"unscreened_plasma_energy_of_free_electrons_eV": null, "polarisation_of_plasmon_and_onset": "none, as they are those of the mean ε", "lowest_plasmon_eV": null, "interband_onset_eV": null, "reflectance_percent": {"450 nm": 33, "550 nm": 41, "633 nm": 37, "650 nm": 37}, "permittivity_at_633_nm": {"ε1": 9.5, "ε2": 11}, "interband_ε2": {"0.5 eV": 2.8, "0.75 eV": 2.6, "1 eV": 3.7, "1.25 eV": 3.7, "1.5 eV": 7.6, "2 eV": 11, "3 eV": 5.1, "5 eV": 8.2}, "colour_CIELAB": {"L*": 69, "a*": -6, "b*": 8, "C*": 10}, "sunlight_absorbed_by_an_opaque_piece_percent": 65, "daylight_through_a_10_nm_film_percent": 36, "width_of_hyperbolic_range_eV": 0.22, "absorption_of_a_small_sphere_in_water_um2_per_um3": {"400 to 700 nm": 15, "700 to 1350 nm": 3.1}, "mean_interband_ε2_from_800_to_2500_nm": 3.8}, "structure": {"cell": {"a": 14.184, "b": 3.901, "c": 10.645, "beta": 94.11}, "sites": [["Na", "4i", 0.2319, 0, 0.3194], ["Cu", "4i", 0.4693, 0, 0.7399], ["Zr", "2a", 0, 0, 0], ["Zr", "2c", 0, 0, 0.5], ["Te", "4i", 0.0905, 0, 0.7567], ["Te", "4i", 0.3578, 0, 0.919], ["S", "4i", 0.3841, 0, 0.5492]], "relaxed_in": "r²SCAN", "starting_structure": "a calculated one from the Open Quantum Materials Database"}, "ground_state": {"method": "r²SCAN", "program": "dft", "energy_above_hull_meV_per_atom": 30, "magnetic_order": "none"}, "notes_on_the_results": {"notes": ["In this method it is a semimetal, whose few free carriers depend on how the Fermi level is smeared. Their plasma energy comes out about 0.8 eV (1.2 along b, 0.4 along c and 0.2 along a), which is too rough to count as a value, and the plasmon gets none either.", "Up to 8 eV, the mean ε₂ of the transitions between bands has local peaks of 13 at 2.2 eV and 8.3 at 5.1 eV. It is already over 1 at 0.3 eV, the lowest energy that is looked at, so no onset is given.", "At 633 nm, by axis, ε is 6.7 + 7.9i along b, 9.6 + 8.5i at 37° from a and 12 + 16i at 41° from c. Depending on the polarisation, the reflectance runs from 30 to 49%, a contrast of 19 points.", "Between 0.5 and 5 eV, a small sphere of it in water absorbs with its most prominent peak at 2.84 eV, where its cross-section for each volume is 25 μm² per μm³ and ε is −0.71 + 6.1i for the polarisation that absorbs most. By 5 eV that cross-section has risen further, to 37. The sphere's plasmon needs ε₁ near −3.5 and a small ε₂.", "From 0.32 eV to 0.54 eV the crystal is hyperbolic: ε₁ is negative for one polarisation and positive for another, and in both larger in size than ε₂. The loss matters least at 0.44 eV, where ε is −20 + 13i along b and 9.5 + 0.18i at 4° from a. Its lower end is set by the negative ε₁, and just beyond it ε is −45 + 49i along b. Its upper end is set by the negative ε₁, and just beyond it ε is −6.3 + 6.4i along b."]}, "run_times": {"this_property": ["r²SCAN single point with independent-particle optics (12 atoms, 225 k-points, 171 bands, k·p interpolation between the k-points): 75 s on 16 vCPUs (Intel Xeon)."]}}